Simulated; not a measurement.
{"series": "The residual resistivity of amorphous Ta–Al–N with Ta:Al about 4:1", "what_changes": "the share of N", "about": "These values are gathered from the members' own records, and the series may have further members that aren't given here. A pair of members is compared in the methods that have both. The methods disagree on it if two put it in opposite orders, each by more than any stated margin, and it's otherwise too close to tell if one is within that margin. Signs are counted likewise. A percentage is null where the mean size is within the margin. Agreement between methods doesn't show that they're right.", "quantities": [{"quantity": "the residual resistivity, in µΩ·cm", "methods_and_checks": ["The Kubo–Greenwood formula on plane-wave DFT in VASP, with our own extrapolation from an added scattering rate η to none, in three glasses of about 140 atoms that a learned potential quenched, with their atoms at rest after relaxations by a learned potential and then PBEsol. The cells' scatter leaves a value unsure by several per cent or more, in all the methods alike, so close members' order is unsure. We haven't tested the size of the glass's cell, or the speed of its quench. This method missed its lab check on glasses. r²SCAN (or PBEsol, for one with moments) was off by a factor of 1.5 on average, where our limit for passing is 1.35, against the measured resistivities of 14 amorphous alloys of transition metals with Si, Al or N. It was too low for 12 of them, and sevenfold too low for the richest in Si. It also put two of Ti with Si in the wrong order, among three pairs that differ only in composition. All were of two elements, only one had N, and none had Cu, Ru, Rh, Ir, B, C, O or two transition metals."], "members": [{"member": "10.0 at.% N", "r²SCAN": 173.0, "PBEsol": 160.0, "LDA": 155.0}, {"member": "25.0 at.% N", "r²SCAN": 216.0, "PBEsol": 201.0, "LDA": 198.0}, {"member": "40.0 at.% N", "r²SCAN": 283.0, "PBEsol": 264.0, "LDA": 262.0}], "agreement": {"margin": 10.0, "all methods": {"on_each_member's_sign": {"agree": 3, "disagree": 0}, "on_each_pair's_order": {"agree": 3, "disagree": 0}}, "PBEsol against r²SCAN": {"on_each_member's_sign": {"agree": 3, "disagree": 0}, "on_each_pair's_order": {"agree": 3, "disagree": 0}, "mean_difference": -15.7, "mean_absolute_difference_as_percent_of_the_mean_size": 7.0, "mean_absolute_difference_in_changes_between_members_as_percent_of_their_mean_size": 5.5}, "LDA against r²SCAN": {"on_each_member's_sign": {"agree": 3, "disagree": 0}, "on_each_pair's_order": {"agree": 3, "disagree": 0}, "mean_difference": -19.0, "mean_absolute_difference_as_percent_of_the_mean_size": 8.5, "mean_absolute_difference_in_changes_between_members_as_percent_of_their_mean_size": 2.7}}}]}